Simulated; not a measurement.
{"material": "VP on α-Ga₂O₃(0001)", "family": "contacts to zinc oxide and gallium oxide", "design": {"semiconductor": "alpha-Ga2O3", "face": "(0001)", "contact": "VP"}, "name": "VP on α-Ga₂O₃(0001)", "semiconductor": "alpha-Ga2O3", "semiconductor_face": "(0001)", "contact": "VP", "contact_structure": "relaxed from COD 1539250", "contact_space_group": "P6_3/mmc", "spin": "none, so any magnetic order is left out", "terminating_element": null, "segregated_element": null, "method": "Periodic cells of alternating semiconductor and contact, each with two interfaces and its own orientation of the contact, which takes the strain. The learned potential PET-MAD chose each cell's endings and arrangement. Our DFT code then relaxed all but the semiconductor's middle in r²SCAN (PAW, 480 eV). A barrier joins r²SCAN's Fermi level to the bulk's HSE06 band edges through the electrostatic potential in that middle, with spin–orbit coupling in the valence edge. It and the interface energy are means of the cell's two interfaces. The interface energy is against the bulk semiconductor and the strained contact, whose strain energy is the learned potential's, at the chemical potentials given, which are in the middle of any range that is left free, and against the pure element for any added atoms. That with no reservoir has each cell at the potentials that favour it least, of those that the two crystals allow. A relaxation has settled once its forces are under 0.12 eV/Å and the next step promises under 0.03 eV, or once they are under 0.35 eV/Å and two steps have gained under 0.03 eV.", "check_against_measurements": {"summary": "This method failed its comparison with measurements on such contacts. Against published electron barriers of 28 contacts on ZnO and β-Ga₂O₃, it was 0.57 eV off (root mean square), and 0.28 eV too low on average. The difference between two contacts was 0.75 eV off, which is worse than the 0.25 eV of predicting none, as it makes barriers vary with the metal far more than measured ones do. Compounds and interface energies are unchecked. That comparison came before the search was made to favour stoichiometric faces, and a rerun of most of its cases was still worse than predicting none. The calculated gaps of ZnO and β-Ga₂O₃ are only 2.50 and 4.19 eV, against a measured 3.35 (as quoted in Allen's thesis, University of Canterbury, 2008) and 4.88 (as quoted by Mock et al., Physical Review B 96, 245205, 2017), so hole barriers are probably too low. So these values are this method's, and aren't known to be a real contact's.", "properties": {}}, "notes": ["every interface is clean and at 0 K; the search lets the outer 3 to 4 Å of each crystal mix, which for a reactive metal can take up most or all of the contact, as that may be only 11 Å thick", "the search is short and can miss the lowest arrangement, and the barriers have no image lowering or band bending", "the k-mesh is shifted to leave out the zone's centre, so states at a band's very edge aren't sampled; a negative barrier means that the Fermi level lies in the band, and its size is rough", "VASP supplied the band edges' small steps from the k-mesh to the true extrema, and the spin–orbit shift", "in choosing the cells, any more or less O than a stoichiometric face has was priced at whichever end of the semiconductor's range of chemical potentials favours it least"], "caution": "Some of these results are doubtful; see the notes after them.", "electron_barrier_eV": 0.56, "hole_barrier_eV": 4.06, "hse06_band_gap_eV": 4.62, "interface_energy_J_per_m2": -0.11, "interface_energy_with_no_reservoir_J_per_m2": 2.58, "values_are": "means over the cells", "cells_without_a_result": 0, "barrier_standard_error_eV": 0.27, "barrier_standard_error_is": "from the 0.27 eV by which such a contact's cells usually scatter", "chemical_potentials_against_the_elements_eV": {"Ga": -2.59, "O": -1.72, "V": -0.89, "P": -0.89}, "cells": [{"contact_face": "(0001)", "contact_strains_percent": [3.7, 3.7], "area_angstrom2": 64.5, "formula": "Ga54O90P35V42", "electron_barrier_eV": 0.56, "hole_barrier_eV": 4.06, "interface_energy_J_per_m2": -0.11, "k_mesh": [4, 4, 1], "largest_force_eV_per_angstrom": 0.07, "relaxation_settled": true, "thickest_mixed_layer_angstrom": 0.0, "contact_atoms": 77, "contact_atoms_over_3.6_angstrom_from_the_semiconductors": 49, "structure_from_the_learned_potential": {"lattice_angstrom": [[0.0, 8.633, 0.0], [-7.476, -4.317, 0.0], [-1.427, -0.627, 38.195]], "species": ["V", "V", "V", "V", "V", "V", "V", "P", "P", "P", "P", "P", "P", "P", "V", "V", "V", "V", "V", "V", "V", "O", "O", "O", "O", "O", "O", "O", "O", "O", "Ga", "Ga", "Ga", "Ga", "Ga", "Ga", "O", "O", "O", "O", "O", "O", "O", "O", "O", "Ga", "Ga", "Ga", "Ga", "Ga", "Ga", "O", "O", "O", "O", "O", "O", "O", "O", "O", "Ga", "Ga", "Ga", "Ga", "Ga", "Ga", "O", "O", "O", "O", "O", "O", "O", "O", "O", "Ga", "Ga", "Ga", "Ga", "Ga", "Ga", "O", "O", "O", "O", "O", "O", "O", "O", "O", "Ga", "Ga", "Ga", "Ga", "Ga", "Ga", "O", "O", "O", "O", "O", "O", "O", "O", "O", "Ga", "Ga", "Ga", "Ga", "Ga", "Ga", "O", "O", "O", "O", "O", "O", "O", "O", "O", "Ga", "Ga", "Ga", "Ga", "Ga", "Ga", "O", "O", "O", "O", "O", "O", "O", "O", "O", "Ga", "Ga", "Ga", "Ga", "Ga", "Ga", "O", "O", "O", "O", "O", "O", "O", "O", "O", "Ga", "Ga", "Ga", "Ga", "Ga", "Ga", "O", "O", "O", "O", "O", "O", "O", "O", "O", "V", "V", "V", "V", "V", "V", "V", "P", "P", "P", "P", "P", "P", "P", "V", "V", "V", "V", "V", "V", "V", "P", "P", "P", "P", "P", "P", "P", "V", "V", "V", "V", "V", "V", "V", "P", "P", "P", "P", "P", "P", "P", "V", "V", "V", "V", "V", "V", "V", "P", "P", "P", "P", "P", "P", "P"], "cartesian_positions_angstrom": [[-1.807, 1.276, -15.765], [-2.848, 4.379, -15.728], [-5.961, 4.975, -15.713], [-0.689, 6.725, -15.692], [-5.075, 1.874, -15.68], [-3.934, -1.246, -15.65], [-7.042, -0.634, -15.652], [-0.322, 0.055, -14.372], [-1.445, 3.121, -14.331], [-3.631, 0.735, -14.251], [-4.565, 3.758, -14.179], [-2.458, 6.114, -14.138], [-5.609, -1.904, -14.085], [-6.829, 1.144, -14.081], [-1.735, 1.217, -12.977], [-3.409, -0.972, -12.754], [-5.12, 2.095, -12.744], [-0.819, 7.148, -12.74], [-6.229, 4.575, -12.669], [-7.344, -1.22, -12.632], [-2.709, 4.179, -12.621], [-6.632, 2.838, -11.582], [-1.969, -0.12, -11.562], [-1.689, 2.67, -11.548], [-4.391, 4.301, -11.345], [-6.663, -2.713, -11.334], [-1.62, 5.853, -11.31], [-4.269, 1.634, -11.154], [-4.029, -1.495, -11.148], [-6.884, -0.207, -11.14], [-7.479, 1.386, -10.334], [-5.007, -2.848, -10.317], [-2.565, 1.412, -10.299], [-2.504, 7.087, -9.9], [-4.941, 2.93, -9.857], [-7.443, -1.428, -9.738], [-0.971, 1.431, -9.093], [-0.774, 7.09, -9.079], [-5.779, 4.424, -9.043], [-5.975, 1.474, -9.038], [-3.216, 0.089, -9.018], [-3.234, 2.767, -8.994], [-3.476, 5.724, -8.969], [-0.778, 4.427, -8.938], [-5.735, -1.576, -8.941], [-4.968, 0.024, -8.171], [-0.014, 8.614, -8.173], [-2.5, 4.318, -8.11], [-7.479, 1.428, -7.521], [-2.494, 1.438, -7.51], [-4.978, -2.864, -7.502], [-4.241, 1.319, -6.781], [-1.506, -0.006, -6.779], [-6.736, -3.007, -6.775], [-6.724, 3.005, -6.772], [-6.487, -0.007, -6.76], [-1.728, 2.998, -6.747], [-4.014, 4.307, -6.744], [-1.738, 5.634, -6.74], [-4.212, -1.292, -6.748], [0.004, 2.877, -5.891], [-2.488, -1.435, -5.892], [-4.996, 2.875, -5.894], [-4.984, -0.006, -5.307], [-7.476, -4.313, -5.307], [-2.494, 4.317, -5.279], [-3.243, -0.119, -4.516], [-0.762, 1.568, -4.512], [-3.472, 2.869, -4.51], [-5.74, 4.192, -4.514], [-3.255, 5.887, -4.503], [-5.962, -1.447, -4.513], [-0.751, 4.191, -4.508], [-5.746, 1.566, -4.517], [-0.975, 7.193, -4.513], [-2.492, 1.439, -3.657], [-4.984, -2.878, -3.657], [0.0, 5.755, -3.657], [0.0, 2.878, -3.064], [-2.492, -1.439, -3.064], [-4.984, 2.878, -3.064], [-6.72, 0.128, -2.24], [-1.736, 2.75, -2.24], [-6.498, -2.878, -2.24], [-1.736, 0.128, -2.24], [-4.228, -1.567, -2.24], [-1.513, 5.755, -2.24], [-4.228, 4.445, -2.24], [-6.72, 2.75, -2.24], [-4.005, 1.439, -2.24], [-4.984, 0.0, -1.417], [-7.476, -4.316, -1.417], [-2.492, 4.316, -1.417], [-2.492, 1.439, -0.823], [-4.984, 5.755, -0.823], [-7.476, 1.439, -0.823], [-0.757, 1.311, 0.0], [-5.741, -1.311, 0.0], [-0.979, 4.316, 0.0], [-3.249, 5.627, 0.0], [-0.757, 7.322, 0.0], [-3.471, 0.0, 0.0], [-5.741, 1.311, 0.0], [-3.249, 3.006, 0.0], [-5.963, 4.316, 0.0], [0.0, 2.878, 0.823], [-2.492, -1.439, 0.823], [-4.984, 2.878, 0.823], [-4.984, 0.0, 1.417], [-7.476, -4.316, 1.417], [-2.492, 4.316, 1.417], [-4.228, 1.567, 2.24], [-6.72, -0.128, 2.24], [-4.005, -1.439, 2.24], [-6.72, -2.75, 2.24], [-1.736, -0.128, 2.24], [-6.498, 2.878, 2.24], [-1.736, 5.884, 2.24], [-4.228, 4.188, 2.24], [-1.513, 2.878, 2.24], [-2.492, 1.439, 3.064], [-4.984, -2.878, 3.064], [0.0, 5.755, 3.064], [0.0, 2.878, 3.657], [-2.492, -1.439, 3.657], [-4.984, 2.878, 3.657], [-5.757, -1.578, 4.523], [-3.231, 0.12, 4.523], [-5.963, 1.458, 4.523], [-0.754, 7.071, 4.53], [-5.747, 4.445, 4.53], [-0.974, 1.434, 4.53], [-3.25, 2.744, 4.499], [-0.751, 4.446, 4.499], [-3.473, 5.76, 4.5], [-4.984, 0.0, 5.289], [-7.476, -4.317, 5.283], [-2.492, 4.317, 5.285], [-2.474, 1.427, 5.905], [-5.003, -2.887, 5.906], [0.002, 5.777, 5.904], [-4.194, 1.293, 6.729], [-6.498, 0.036, 6.728], [-4.257, -1.33, 6.729], [-1.739, 2.977, 6.742], [-1.707, 5.638, 6.741], [-4.028, 4.334, 6.743], [-6.673, 3.037, 6.83], [-6.768, -2.981, 6.833], [-1.509, -0.055, 6.83], [-2.584, -1.454, 7.579], [-7.442, -1.35, 7.58], [-4.925, 2.803, 7.58], [0.001, 8.633, 8.083], [-2.492, 4.316, 8.103], [-4.982, -0.002, 8.135], [-5.706, 1.529, 8.943], [-3.298, -0.143, 8.948], [-5.95, -1.389, 8.948], [-2.793, 5.945, 9.034], [-0.931, 3.767, 9.034], [-3.747, 3.236, 9.035], [-0.417, 7.197, 9.462], [-6.012, 4.673, 9.465], [-1.031, 1.084, 9.466], [-5.601, -2.313, 10.5], [-6.668, 1.697, 10.502], [-2.671, 0.615, 10.502], [-1.827, 6.412, 10.59], [-1.003, 2.697, 10.589], [-4.633, 3.837, 10.592], [-7.467, 4.314, 10.79], [-4.978, 0.004, 11.849], [-3.89, 5.57, 11.946], [-2.872, 2.476, 11.946], [-0.699, 4.905, 11.947], [-7.094, -2.45, 12.215], [-1.797, -0.607, 12.215], [-6.045, 3.06, 12.221], [-5.266, -1.763, 13.499], [-3.302, 0.636, 13.5], [-6.366, 1.134, 13.5], [-1.099, 3.142, 13.52], [-4.2, 3.701, 13.522], [-2.164, 6.108, 13.52], [-7.473, 4.321, 13.63], [-1.459, 1.252, 15.03], [-2.487, 4.318, 15.055], [-4.634, 1.856, 15.035], [-6.758, -0.628, 15.032], [-3.543, -1.221, 15.032], [-5.655, 4.96, 15.032], [-0.347, 6.744, 15.029], [-1.061, 3.081, 16.523], [-2.132, 6.174, 16.524], [-4.267, 3.699, 16.527], [-6.402, 1.225, 16.523], [-3.211, 0.621, 16.528], [-5.325, -1.834, 16.522], [-7.474, 4.317, 16.512], [-7.109, -2.468, 18.002], [-0.712, 4.935, 18.012], [-2.839, 2.464, 18.025], [-4.982, 0.009, 18.025], [-1.777, -0.61, 18.016], [-3.911, 5.559, 18.015], [-6.051, 3.082, 18.01], [-1.044, 3.082, 19.501], [-2.133, 6.166, 19.509], [-4.262, 3.709, 19.498], [-6.427, 1.228, 19.508], [-3.208, 0.614, 19.52], [-5.336, -1.833, 19.501], [-7.468, 4.321, 19.499], [-1.396, 1.24, 20.993], [-2.461, 4.296, 20.99], [-4.67, 1.873, 20.987], [-6.753, -0.619, 21.015], [-3.565, -1.257, 21.016], [-5.677, 4.96, 20.972], [-0.365, 6.797, 20.996]]}, "structure_relaxed_in_r2scan": {"lattice_angstrom": [[0.0, 8.633, 0.0], [-7.476, -4.317, 0.0], [-1.445, -0.62, 38.175]], "species": ["V", "V", "V", "V", "V", "V", "V", "P", "P", "P", "P", "P", "P", "P", "V", "V", "V", "V", "V", "V", "V", "O", "O", "O", "O", "O", "O", "O", "O", "O", "Ga", "Ga", "Ga", "Ga", "Ga", "Ga", "O", "O", "O", "O", "O", "O", "O", "O", "O", "Ga", "Ga", "Ga", "Ga", "Ga", "Ga", "O", "O", "O", "O", "O", "O", "O", "O", "O", "Ga", "Ga", "Ga", "Ga", "Ga", "Ga", "O", "O", "O", "O", "O", "O", "O", "O", "O", "Ga", "Ga", "Ga", "Ga", "Ga", "Ga", "O", "O", "O", "O", "O", "O", "O", "O", "O", "Ga", "Ga", "Ga", "Ga", "Ga", "Ga", "O", "O", "O", "O", "O", "O", "O", "O", "O", "Ga", "Ga", "Ga", "Ga", "Ga", "Ga", "O", "O", "O", "O", "O", "O", "O", "O", "O", "Ga", "Ga", "Ga", "Ga", "Ga", "Ga", "O", "O", "O", "O", "O", "O", "O", "O", "O", "Ga", "Ga", "Ga", "Ga", "Ga", "Ga", "O", "O", "O", "O", "O", "O", "O", "O", "O", "Ga", "Ga", "Ga", "Ga", "Ga", "Ga", "O", "O", "O", "O", "O", "O", "O", "O", "O", "V", "V", "V", "V", "V", "V", "V", "P", "P", "P", "P", "P", "P", "P", "V", "V", "V", "V", "V", "V", "V", "P", "P", "P", "P", "P", "P", "P", "V", "V", "V", "V", "V", "V", "V", "P", "P", "P", "P", "P", "P", "P", "V", "V", "V", "V", "V", "V", "V", "P", "P", "P", "P", "P", "P", "P"], "cartesian_positions_angstrom": [[-1.815, 1.301, -15.748], [-2.832, 4.363, -15.678], [-5.908, 5.002, -15.659], [-0.672, 6.664, -15.644], [-5.065, 1.845, -15.646], [-3.932, -1.229, -15.63], [-7.028, -0.634, -15.607], [-0.312, 0.044, -14.382], [-1.452, 3.113, -14.282], [-3.625, 0.734, -14.189], [-4.549, 3.745, -14.147], [-2.448, 6.084, -14.08], [-5.558, -1.877, -14.029], [-6.823, 1.12, -14.006], [-1.72, 1.177, -12.945], [-3.4, -1.008, -12.721], [-5.128, 2.107, -12.699], [-0.799, 7.189, -12.698], [-6.26, 4.58, -12.638], [-7.321, -1.18, -12.618], [-2.727, 4.145, -12.57], [-6.589, 2.843, -11.461], [-1.961, -0.121, -11.491], [-1.67, 2.646, -11.527], [-4.379, 4.299, -11.292], [-6.668, -2.707, -11.278], [-1.607, 5.897, -11.246], [-4.264, 1.627, -11.107], [-4.031, -1.472, -11.065], [-6.886, -0.194, -11.09], [-7.465, 1.4, -10.308], [-5.001, -2.841, -10.298], [-2.568, 1.404, -10.283], [-2.497, 7.088, -9.887], [-4.954, 2.938, -9.868], [-7.443, -1.442, -9.756], [-0.976, 1.438, -9.038], [-0.777, 7.085, -8.998], [-5.766, 4.43, -8.982], [-5.977, 1.48, -8.974], [-3.211, 0.099, -8.951], [-3.244, 2.766, -8.955], [-3.469, 5.731, -8.912], [-0.772, 4.415, -8.896], [-5.749, -1.575, -8.89], [-4.974, 0.024, -8.176], [-0.012, 8.621, -8.162], [-2.497, 4.31, -8.11], [-7.483, 1.434, -7.521], [-2.501, 1.436, -7.515], [-4.976, -2.868, -7.504], [-4.24, 1.316, -6.734], [-1.507, 0.007, -6.728], [-6.729, -3.01, -6.727], [-6.728, 3.005, -6.722], [-6.493, 0.006, -6.711], [-1.739, 2.99, -6.704], [-4.012, 4.315, -6.699], [-1.735, 5.628, -6.695], [-4.218, -1.3, -6.705], [0.003, 2.879, -5.895], [-2.487, -1.434, -5.894], [-4.995, 2.877, -5.894], [-4.985, -0.004, -5.314], [-7.477, -4.313, -5.309], [-2.494, 4.317, -5.286], [-3.248, -0.123, -4.483], [-0.756, 1.566, -4.478], [-3.472, 2.876, -4.475], [-5.745, 4.189, -4.479], [-3.25, 5.884, -4.471], [-5.964, -1.441, -4.481], [-0.756, 4.187, -4.476], [-5.742, 1.566, -4.484], [-0.978, 7.199, -4.478], [-2.492, 1.439, -3.657], [-4.984, -2.878, -3.657], [0.0, 5.755, -3.657], [0.0, 2.878, -3.064], [-2.492, -1.439, -3.064], [-4.984, 2.878, -3.064], [-6.72, 0.128, -2.24], [-1.736, 2.75, -2.24], [-6.498, -2.878, -2.24], [-1.736, 0.128, -2.24], [-4.228, -1.567, -2.24], [-1.513, 5.755, -2.24], [-4.228, 4.445, -2.24], [-6.72, 2.75, -2.24], [-4.005, 1.439, -2.24], [-4.984, 0.0, -1.417], [-7.476, -4.316, -1.417], [-2.492, 4.316, -1.417], [-2.492, 1.439, -0.823], [-4.984, 5.755, -0.823], [-7.476, 1.439, -0.823], [-0.757, 1.311, 0.0], [-5.741, -1.311, 0.0], [-0.979, 4.316, 0.0], [-3.249, 5.627, 0.0], [-0.757, 7.322, 0.0], [-3.471, 0.0, 0.0], [-5.741, 1.311, 0.0], [-3.249, 3.006, 0.0], [-5.963, 4.316, 0.0], [0.0, 2.878, 0.823], [-2.492, -1.439, 0.823], [-4.984, 2.878, 0.823], [-4.984, 0.0, 1.417], [-7.476, -4.316, 1.417], [-2.492, 4.316, 1.417], [-4.228, 1.567, 2.24], [-6.72, -0.128, 2.24], [-4.005, -1.439, 2.24], [-6.72, -2.75, 2.24], [-1.736, -0.128, 2.24], [-6.498, 2.878, 2.24], [-1.736, 5.884, 2.24], [-4.228, 4.188, 2.24], [-1.513, 2.878, 2.24], [-2.492, 1.439, 3.064], [-4.984, -2.878, 3.064], [0.0, 5.755, 3.064], [0.0, 2.878, 3.657], [-2.492, -1.439, 3.657], [-4.984, 2.878, 3.657], [-5.751, -1.574, 4.487], [-3.238, 0.122, 4.487], [-5.963, 1.451, 4.487], [-0.747, 7.073, 4.486], [-5.752, 4.45, 4.486], [-0.977, 1.427, 4.486], [-3.247, 2.748, 4.458], [-0.756, 4.447, 4.459], [-3.473, 5.755, 4.459], [-4.984, -0.0, 5.303], [-7.476, -4.317, 5.281], [-2.492, 4.316, 5.279], [-2.473, 1.422, 5.905], [-5.008, -2.886, 5.905], [0.006, 5.779, 5.905], [-4.198, 1.294, 6.692], [-6.498, 0.031, 6.692], [-4.254, -1.328, 6.693], [-1.731, 2.979, 6.689], [-1.714, 5.643, 6.688], [-4.03, 4.326, 6.688], [-6.67, 3.042, 6.776], [-6.775, -2.982, 6.775], [-1.505, -0.061, 6.775], [-2.587, -1.449, 7.574], [-7.435, -1.351, 7.575], [-4.928, 2.797, 7.575], [0.001, 8.633, 8.065], [-2.492, 4.316, 8.074], [-4.982, -0.003, 8.16], [-5.723, 1.545, 8.9], [-3.27, -0.135, 8.903], [-5.955, -1.415, 8.902], [-2.83, 5.933, 8.98], [-0.92, 3.807, 8.977], [-3.721, 3.21, 8.979], [-0.46, 7.192, 9.382], [-5.991, 4.635, 9.378], [-1.014, 1.128, 9.379], [-5.56, -2.36, 10.467], [-6.737, 1.674, 10.464], [-2.654, 0.696, 10.46], [-1.823, 6.364, 10.555], [-1.056, 2.724, 10.554], [-4.595, 3.874, 10.555], [-7.47, 4.322, 10.731], [-4.984, 0.008, 11.813], [-3.845, 5.578, 11.924], [-2.901, 2.522, 11.928], [-0.725, 4.864, 11.923], [-7.107, -2.455, 12.159], [-1.795, -0.598, 12.158], [-6.053, 3.068, 12.158], [-5.274, -1.754, 13.466], [-3.317, 0.631, 13.471], [-6.363, 1.139, 13.473], [-1.1, 3.128, 13.514], [-4.22, 3.707, 13.515], [-2.156, 6.124, 13.516], [-7.479, 4.321, 13.631], [-1.464, 1.251, 15.018], [-2.491, 4.323, 15.026], [-4.636, 1.854, 15.014], [-6.757, -0.621, 15.01], [-3.553, -1.218, 15.007], [-5.662, 4.965, 15.014], [-0.348, 6.747, 15.016], [-1.062, 3.069, 16.512], [-2.125, 6.178, 16.516], [-4.285, 3.711, 16.515], [-6.421, 1.238, 16.513], [-3.204, 0.628, 16.52], [-5.331, -1.847, 16.508], [-7.476, 4.325, 16.51], [-7.11, -2.464, 18.006], [-0.715, 4.928, 18.008], [-2.849, 2.466, 18.017], [-4.988, 0.009, 18.025], [-1.782, -0.613, 18.018], [-3.909, 5.561, 18.013], [-6.056, 3.088, 18.012], [-1.065, 3.073, 19.509], [-2.131, 6.173, 19.524], [-4.258, 3.712, 19.502], [-6.429, 1.232, 19.512], [-3.208, 0.615, 19.536], [-5.327, -1.828, 19.507], [-7.478, 4.313, 19.518], [-1.396, 1.247, 21.02], [-2.47, 4.298, 20.996], [-4.681, 1.886, 20.992], [-6.766, -0.622, 21.018], [-3.566, -1.258, 21.032], [-5.67, 4.968, 20.987], [-0.36, 6.788, 21.024]]}}], "notes_on_the_results": {"notes": ["in cell 1 the two interfaces together hold much more O than the semiconductor's formula gives, as the search could add and remove atoms; a real contact with less O to draw on could have another barrier", "a negative interface energy may mean that the two crystals gain by reacting, or may come from where a free chemical potential was put in its range. The barrier is that of the arrangements found, and another search could give a different one", "the search could add or remove atoms at the chemical potentials given, as if from a reservoir, and the interface energy includes what that gained; had the two crystals been their only source, with pure elements left over, the same cells would give 2.58 J/m², or less if those elements reacted in turn"]}, "run_times": ["structure search with the learned potential PET-MAD (221 atoms): 1,102 s on 16 vCPUs (AMD EPYC).", "r²SCAN relaxation in our DFT code (221 atoms): 361 s on 16 vCPUs (Intel Xeon).", "r²SCAN single point in our DFT code (221 atoms): 4,303 s on 16 vCPUs (Intel Xeon)."]}